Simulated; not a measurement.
{"formula": "CaLa3S4", "space_group": "Pm-3m", "property": "optical response and colour of a metal", "method": {"name": "r²SCAN+rVV10", "program": "dft", "known_error": "In our tests on 21 metals, its reflectance near 633 nm missed the measured one by 4 percentage points in the median, but by 19 to 28 in copper, TiN and AuAl₂, and in an earlier test by 38 in VN."}, "notes": ["The spectrum is that of independent particles, without local fields or spin–orbit coupling. The free electrons' damping isn't calculated, but taken as 0.1 eV. The transitions between bands are smeared by 0.1 eV, and their lifetimes, which would smooth peaks and dips, are left out.", "A reflectance is a flat surface's at normal incidence, and the colour is that of its mirror reflection in daylight. They and ε are means over polarisations. The film is free-standing and has that mean ε, and the sunlight is AM1.5G. The sphere is far smaller than the wavelength, and a value for a range is a mean over photon energy.", "r²SCAN+rVV10 misplaces the f levels of La, so the transitions from or to them are unreliable.", "The lowest plasmon is taken as the first energy at which ε₁ rises through zero with an ε₂ under 2, or under 5 if that zero is sharp. The strongest peak of energy loss can lie far higher."], "values": {"unscreened_plasma_energy_of_free_electrons_eV": 5.06, "lowest_plasmon_eV": 2.12, "interband_onset_eV": null, "width_of_clear_window_above_plasmon_eV": 0.0, "reflectance_percent": {"450 nm": 13, "550 nm": 15, "633 nm": 40, "650 nm": 49}, "permittivity_at_633_nm": {"ε1": -1.1, "ε2": 1.6}, "interband_ε2": {"0.5 eV": 6.6, "0.75 eV": 6.2, "1 eV": 1.5, "1.25 eV": 0.99, "1.5 eV": 0.97, "2 eV": 1.3, "3 eV": 1.5, "5 eV": 3.6}, "plasmonic_quality_−ε1/ε2_at_633_nm": 0.72, "colour_CIELAB": {"L*": 50, "a*": 21, "b*": 15, "C*": 25}, "sunlight_absorbed_by_an_opaque_piece_percent": 43, "daylight_through_a_10_nm_film_percent": 80, "absorption_of_a_small_sphere_in_water_um2_per_um3": {"400 to 700 nm": 30, "700 to 1350 nm": 27}, "mean_interband_ε2_from_800_to_2500_nm": 3.5}, "structure": {"cell": {"a": 5.831}, "sites": [["Ca", "1a", 0, 0, 0], ["La", "3c", 0, 0.5, 0.5], ["S", "1b", 0.5, 0.5, 0.5], ["S", "3d", 0.5, 0, 0]], "relaxed_in": "r²SCAN+rVV10", "starting_structure": "a calculated one from the Alexandria database"}, "ground_state": {"method": "r²SCAN+rVV10", "program": "dft", "energy_above_hull_meV_per_atom": 38, "magnetic_order": "none"}, "notes_on_the_results": {"notes": ["With the transitions between bands, the lowest plasmon lies at 2.12 eV, where the mean ε₁ rises through zero and ε₂, with the free electrons' part, is 1.9.", "Up to 8 eV, the mean ε₂ of the transitions between bands has local peaks of 2.3 at 2.6 eV and 8.7 at 6.0 eV. It is already over 1 at 0.3 eV, the lowest energy that is looked at, so no onset is given. But it falls under 1 higher up. Counting only energies below 5 eV, it stays there longest from 3.28 eV, and that stretch ends at 3.92 eV. It is over 1 at the plasmon, so no clear window, in which it would stay under 1, opens there.", "Between 0.5 and 5 eV, a small sphere of it in water absorbs with its most prominent peak at 1.72 eV, where its cross-section for each volume is 117 μm² per μm³ and ε is −3.5 + 1.6i. The sphere's plasmon needs ε₁ near −3.5 and a small ε₂."]}, "run_times": {"this_property": ["r²SCAN+rVV10 single point with independent-particle optics (8 atoms, 500 k-points, 133 bands, k·p interpolation between the k-points): 1.9 min on 4 vCPUs (Intel Xeon)."]}}